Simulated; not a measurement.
{"formula": "Pd12SnSb3", "space_group": "P4/mmm", "property": "electric field gradients and quadrupole couplings", "method": {"name": "r²SCAN", "program": "our DFT code", "known_error": "In our tests on 74 crystals, 83 quadrupole couplings of various elements lay typically 10% from the measured ones, and within 25% four times in five, though small ones can be far off."}, "notes": ["The gradients are for atoms at rest. Vzz is the tensor's principal value of largest size. A coupling is the size of eQVzz/h, for the isotope's tabulated quadrupole moment Q (Stone, IAEA, INDC(NDS)-0833, 2021). A site's number counts its element's sites in the structure's order.", "Spin–orbit coupling is left out, which can move the gradients at and beside Sn and Sb. In our tests it moved some heavy elements' by next to nothing, and Bi's in Bi₂Se₃ by over half."], "caution": "Some of these results are doubtful; see the notes after them.", "values": {"sites": {"Pd1": {"Vzz_1e21_V_per_m2": -8.17, "asymmetry": 0.0, "isotope": "105Pd", "quadrupole_coupling_size_MHz": 130, "highest_NQR_line_MHz": 39.1}, "Pd2": {"Vzz_1e21_V_per_m2": -8.75, "asymmetry": 0.0, "isotope": "105Pd", "quadrupole_coupling_size_MHz": 140, "highest_NQR_line_MHz": 41.9}, "Pd3": {"Vzz_1e21_V_per_m2": -8.8, "asymmetry": 0.0, "isotope": "105Pd", "quadrupole_coupling_size_MHz": 140, "highest_NQR_line_MHz": 42.1}, "Pd4": {"Vzz_1e21_V_per_m2": -8.59, "asymmetry": 0.03, "isotope": "105Pd", "quadrupole_coupling_size_MHz": 137, "highest_NQR_line_MHz": 41.1}, "Pd5": {"Vzz_1e21_V_per_m2": -9.08, "asymmetry": 0.02, "isotope": "105Pd", "quadrupole_coupling_size_MHz": 145, "highest_NQR_line_MHz": 43.4}, "Sn": {"Vzz_1e21_V_per_m2": -0.86, "asymmetry": 0.0}, "Sb1": {"Vzz_1e21_V_per_m2": 0.84, "asymmetry": 0.0, "Vzz_axis": "along c", "isotope": "121Sb", "quadrupole_coupling_size_MHz": 11.1, "highest_NQR_line_MHz": 3.32}, "Sb2": {"Vzz_1e21_V_per_m2": 1.04, "asymmetry": 0.0, "Vzz_axis": "along c", "isotope": "121Sb", "quadrupole_coupling_size_MHz": 13.6, "highest_NQR_line_MHz": 4.08}}}, "structure": {"cell": {"a": 4.018, "c": 16.052}, "sites": [["Pd", "1a", 0, 0, 0], ["Pd", "1b", 0, 0, 0.5], ["Pd", "2g", 0, 0, 0.2503], ["Pd", "4i", 0, 0.5, 0.1246], ["Pd", "4i", 0, 0.5, 0.3747], ["Sn", "1c", 0.5, 0.5, 0], ["Sb", "1d", 0.5, 0.5, 0.5], ["Sb", "2h", 0.5, 0.5, 0.2487]], "relaxed_in": "r²SCAN", "starting_structure": "a calculated one from the Alexandria database"}, "ground_state": {"method": "r²SCAN", "program": "our DFT code", "energy_above_hull_meV_per_atom": 55, "magnetic_order": "none"}, "notes_on_the_results": {"notes": ["At Sb1, a coarser mesh of k-points changes the gradient by 10%.", "At Sb2, a coarser mesh of k-points changes the gradient by 14%.", "By Löwdin's projections, Sb1's p orbital along the axis of Vzz holds 1.04 electrons, and the two across it 1.05 each on average; Sb2's p orbital along the axis of Vzz holds 1.04 electrons, and the two across it 1.05 each on average. These counts move charge from anions to cations, so they compare only between sites with like neighbours, and to about 0.03 electron. In our tests an imbalance of under 0.2 electron followed the gradient poorly.", "The gradient at Pd1, Pd2, Pd3, Pd4 and Pd5 is what is left of large parts that cancel. In our repeats of gradients over 0.3 × 10²¹ V/m² that passed our other checks, our DFT code's and VASP's sizes differed by over a quarter at 3 of 36 sites of Pd and 12 of 55 of Pt.", "At Pd1, Pd2, Pd3, Pd4, Pd5 and Sn, a coarser mesh of k-points may change the gradient by up to a quarter, or by 0.04 × 10²¹ V/m² where it is small."]}, "run_times": {"this_property": ["Our DFT code, r²SCAN single point with electric field gradients (16 atoms, 726 k-points): 30 s on 16 vCPUs (Intel Xeon).", "Our DFT code, r²SCAN single point with electric field gradients (16 atoms, 324 k-points): 45 s on 4 vCPUs (Intel Xeon).", "Our DFT code, r²SCAN single point (16 atoms, 864 k-points): 51 s on 16 vCPUs (Intel Xeon).", "Together these used 25 vCPU-minutes."]}}